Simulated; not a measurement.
{"formula": "Fr2NaNpCl6", "space_group": "Fm-3m", "property": "magnetic ordering temperature, exchange couplings and magnons", "method": {"name": "r²SCAN+U (U = 1 eV on Np) fit to collinear orders' energies, with a classical Monte Carlo", "program": "The DFT code and UppASD 6.0.2", "known_error": "Our tests had too few crystals with such spins to give its error."}, "notes": ["These values belong to the calculated collinear order, which may well not be the real one, and another order would have others.", "The couplings are from the energies of collinear orders, with the relaxed crystal held. 8 runs were made, in cells of up to 40 atoms. The k-meshes have 9 to 27 points. The order's distortion, which is averaged out of the structure, is left out of these runs too. It lowers the calculated order, so the model can understate that order's stability and its ordering temperature.", "The remaining notes are on the crystal's structure and ground state.", "Nearly all the compounds of Fr from which the hull is built are copies of like elements' compounds, so a missing competing phase is likelier than usual.", "The ground state's moments on neptunium are the spins alone, without the orbital moments that spin–orbit coupling brings. The real moments on neptunium, and their order, may be quite different, or they may vanish.", "With spin–orbit coupling a gap in r²SCAN+U is usually too narrow, so it needn't be nearer the real one than the gap without.", "r²SCAN+U can choose the wrong magnetic order, or give one to a crystal that really has none."], "caution": "Some of these results are doubtful; see the notes after them.", "values": {"curie_temperature_K": null}, "structure": {"cell": {"a": 10.998}, "sites": [["Fr", "8c", 0.25, 0.25, 0.25], ["Na", "4a", 0, 0, 0], ["Np", "4b", 0.5, 0.5, 0.5], ["Cl", "24e", 0.2509, 0, 0]], "relaxed_in": "r²SCAN+U (U = 1 eV on Np)", "starting_structure": "a guess, made by putting other elements into another crystal's structure, with its cell estimated from like compounds, by learned potentials and a fit to DFT's volumes"}, "ground_state": {"method": "r²SCAN+U", "program": "dft", "energy_above_hull_meV_per_atom": 0, "magnetic_order": "ferromagnetic", "kind_of_order_is_decided_in_this_method": false}, "notes_on_the_results": {"notes": ["The fit is too poor for any of the figures below to be given as a value. Such a misfit comes from couplings of more than two spins, from orbitals that are filled differently in different orders, or from longer couplings than could be fitted.", "They are fitted to E = −Σ J e·e over pairs of unit vectors, so a positive J favours parallel spins. There is 1 coupling, out to 7.8 Å, which takes in those of longer bonds. The fit misses the energies by 0.01 meV per spin, where those energies span 0.04 meV per spin. The spins are Np 4.0 μB, by the orders' net moments. Spin–orbit coupling is left out, and the functional describes the f moments of Np badly, so what follows may be far from the truth.", "No coupling reaches 0.01 meV, so its spins are as good as free, and there are no values.", "The remaining notes are on the crystal's structure and ground state.", "The magnetic order is undecided, since the lowest states are too close to rank with confidence. The spins lie 7.8 Å or more apart and hardly couple, so they would be paramagnetic at all but the lowest temperatures.", "An order of the f orbitals strains the crystal by up to 0.6% and shifts atoms by up to 0.02 Å, which is averaged out in the structure that is given."]}, "run_times": {"this_property": ["r²SCAN+U single point, 4 runs (20 atoms, spin-polarised): from 93 s to 2.7 min (both of those: 3×3×3 k-mesh) on 4 vCPUs (Intel Xeon), summing to 8.8 min.", "r²SCAN+U single point, 4 runs (40 atoms, spin-polarised): from 84 s (9 k-points) to 2.5 min (18 k-points) on 16 vCPUs (Intel Xeon), summing to 7.3 min.", "Together these used 2.5 vCPU-hours."]}}